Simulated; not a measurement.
{"formula": "Rb2LiInAs2", "space_group": "Ibam", "property": "relaxed structure and formation energy", "method": {"name": "r²SCAN+rVV10", "program": "dft"}, "notes": ["A learned potential took the relaxation's first steps, and DFT finished it. No distortion of lower symmetry was looked for, except any that an order of spins or orbitals brings, so the crystal may be unstable against one.", "The hull is built from a list of measured and predicted phases of these elements, in the same method. Most of those were relaxed by a learned potential and then loosely by DFT, which in a few left the potential's cell as it was.", "The formation energy is relative to bcc Rb, bcc Li, fcc In and grey As.", "The gap in r²SCAN+rVV10 is typically 20 to 30% too narrow, by our tests."], "values": {"formation_energy_eV_per_atom": -0.696, "energy_above_hull_meV_per_atom": 13, "cohesive_energy_eV_per_atom": 2.7, "band_gap_eV": 1.19, "gap_is_direct": false, "least_direct_gap_eV": 1.27, "density_g_per_cm3": 4.3, "volume_Å3_per_atom": 28.49, "magnetic_order": "none", "dimensions_of_bonding": 3, "is_polar": false, "nearest_neighbours_Å": {"In–As": 2.71, "Li–As": 2.79, "Rb–As": 3.48}, "neighbours": {"Rb": "5 As at 3.48 to 3.68 Å, 2 Li at 3.57 Å and 2 In at 3.66 Å [1 more As at 4.26 Å]", "Li": "4 As at 2.79 Å and 2 In at 3.26 Å [LiAs₄ tetrahedron, angles 105 to 116°]", "In": "4 As at 2.71 Å, 2 Li at 3.26 Å and 2 In at 3.31 Å [InAs₄ tetrahedron, angles 105 to 114°]", "As": "2 In at 2.71 Å, 2 Li at 2.79 Å and 5 Rb at 3.48 to 3.68 Å"}, "shortest_distances_of_other_pairs_Å": {"Li–Li": 3.31}, "lowest_mixture_of_other_formulas": [{"formula": "Rb3In2As3", "space_group": "Cmce", "share_of_atoms": 0.444, "formation_energy_eV_per_atom": -0.592, "structure_is_by_analogy": true}, {"formula": "Rb3InAs2", "space_group": "Ibam", "share_of_atoms": 0.333, "formation_energy_eV_per_atom": -0.586, "structure_is_from": "OQMD"}, {"formula": "Li3As", "space_group": "P6_3/mmc", "share_of_atoms": 0.222, "formation_energy_eV_per_atom": -0.815, "structure_is_from": "the Materials Project"}], "energy_above_that_mixture_meV_per_atom": -56}, "structure": {"cell": {"a": 6.516, "b": 15.864, "c": 6.615}, "sites": [["Rb", "8j", 0.235, 0.1748, 0], ["Li", "4a", 0, 0, 0.25], ["In", "4b", 0.5, 0, 0.25], ["As", "8j", 0.2394, 0.4068, 0]], "relaxed_in": "r²SCAN+rVV10", "before_relaxation": {"source": "a calculated one, made by putting other elements into a structure from the Materials Project or the Crystallography Open Database and relaxing it with the learned potential PET-OMat", "space_group": "Ibam", "cell": {"a": 6.609, "b": 16.219, "c": 6.747}, "sites": [["Rb", "8j", 0.2353, 0.1722, 0], ["Li", "4a", 0, 0, 0.25], ["In", "4b", 0.5, 0, 0.25], ["As", "8j", 0.2382, 0.4077, 0]]}}, "notes_on_the_results": {"notes": ["Through its 4 As, Li shares edges with 2 Li and 2 In, and corners with 4 In. Through its 4 As, In shares edges with 2 Li and 2 In, and corners with 4 Li. That count leaves out Rb.", "The crystal lies 13 meV per atom above another structure of this formula, one built by analogy with a form of K₂LiInAs₂, in space group Cmce. That structure has a formation energy of −0.709 eV per atom and 28.1 Å³ per atom, and is listed with 24 atoms in its primitive cell. On its own mesh of k-points, that structure's gap is 1.1 eV in r²SCAN+rVV10.", "No moments survive from a start with parallel spins.", "The band gap is indirect, from the zone-boundary point k = (0, 1, 0) to Γ. The least direct gap lies at Γ. Here k is in the reciprocal axes of the conventional cell."], "on_the_method": {"known_error": "On compounds with a large volume per atom in our tests, it missed measured formation enthalpies by 0.06 eV per atom and volumes by 1.7% on average. Its competing phases and elements may have used any of our builds. Put on one zero, their energies agreed within 0.13 meV per atom in nine of ten, but about one magnetic run in fifty ended in another state."}}, "run_times": {"relaxation_and_ground_state": ["The learned potential PET-MAD, first guess at the structure, which DFT may not use (12 atoms): 20 s on 4 vCPUs (AMD EPYC).", "r²SCAN+rVV10 single point, 2 runs (12 atoms): 20 s (120 k-points) and 26 s (32 k-points, spin-polarised) on 4 vCPUs (Intel Xeon).", "r²SCAN+rVV10 relaxation (12 atoms, 32 k-points, 5 steps): 5 s on 16 vCPUs (AMD EPYC).", "r²SCAN+rVV10 single point with band energies (12 atoms, 32 k-points, bands at 60 k-points): 5 s on 16 vCPUs (AMD EPYC).", "r²SCAN+rVV10 single point with band energies (12 atoms, 32 k-points, bands at 16 k-points): 13 s on 4 vCPUs (Intel Xeon).", "Together these used 7.9 vCPU-minutes."]}}